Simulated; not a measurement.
{"formula": "BaYAgSeS2", "space_group": "Cmcm", "property": "Bader charges", "method": {"name": "r²SCAN+rVV10, with Bader's analysis of the density", "program": "our DFT code", "known_error": "In our tests on over 100 crystals, our DFT code's and VASP's mean charges of an element differed by 0.01 e in the median, and by about 0.3 e at most, in perchlorates, where our DFT code's match a calculation with all the electrons."}, "notes": ["A Bader charge is not an oxidation state: in a salt it's usually smaller, and in an alloy it also counts how the atoms share the space.", "Our own script averages the atoms' charges, and gives any maximum of the density on a bond between two like atoms of a non-metal or metalloid to those atoms.", "The remaining notes are on the crystal's structure and ground state.", "r²SCAN+rVV10 puts Cu's and Ag's filled d levels too high, so such a compound's gap is typically 0.6 to 1.1 eV too narrow, and can close."], "values": {"mean_charges_e": {"Ag": 0.16, "Ba": 1.48, "Y": 2.0, "Se": -1.12, "S": -1.26}, "mean_basin_volumes_Å3": {"Ag": 19.3, "Ba": 26.5, "Y": 14.7, "Se": 29.5, "S": 30.6}}, "structure": {"cell": {"a": 4.138, "b": 13.875, "c": 10.542}, "sites": [["Ag", "4c", 0, 0.4679, 0.25], ["Ba", "4c", 0, 0.7575, 0.25], ["Y", "4a", 0, 0, 0], ["Se", "4c", 0, 0.0836, 0.25], ["S", "8f", 0, 0.3688, 0.0524]], "relaxed_in": "r²SCAN+rVV10", "starting_structure": "a calculated one from the Open Quantum Materials Database"}, "ground_state": {"method": "r²SCAN+rVV10", "program": "our DFT code", "energy_above_hull_meV_per_atom": 40, "magnetic_order": "none"}, "run_times": {"this_property": ["Our DFT code, r²SCAN+rVV10 single point with Bader charges (12 atoms, 144 k-points): 29 s on 4 vCPUs (AMD EPYC)."]}}